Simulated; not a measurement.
{"film": "amorphous In–Ga–Zn oxide (In:Ga:Zn = 2:1:2)", "defect": "an oxygen vacancy", "method": "Plane-wave PAW DFT in VASP 6.6.1, with the potentials In_d, Ga_d_GW, Zn, O and H, at 450 eV, in a periodic amorphous cell of about 72 metal atoms, made self-consistent at the one k-point (¼, ¼, ¼). Each run begins with a rough one in PBEsol, which in a charged cell gives a BRMIX warning, as it starts from neutral atoms. Every run is a single point at a structure that r²SCAN relaxed in our DFT code, in a cell that a learned potential had quenched. A defect's structure is a minimum from a search about one site. It needn't be the lowest there, nor its charge the stable one. The cell has one defect for about 100 O, and a uniform background cancels any charge. Its O are matched to the perfect film's by the least movement, which also names any vacant site, and a distance from the defect is from the nearest of that site and its H. The O K edge is the absorption of X-rays by one O's 1s electron, in the dipole approximation, as the mean of three polarisations. The cell is made self-consistent, without spin, with a whole 1s electron or half of one taken from that O and from the cell, in the meta-GGA r²SCAN or LAK. With that density held, the empty levels are found at four special k-points. A line's energy is its level, plus the cost in total energy of the whole hole in the same functional, plus one constant for each method, which puts crystalline ZnO's highest peak at 537.6 eV, the median of seven published spectra, which span 1.1 eV. Lines are Gaussians, 1 eV wide at half height, and there are no vibrations or excitations of a second electron. Everything is for 528 to 548 eV. The edge is where the cross-section first reaches 0.25 Mb, the mean energy is weighted by it, and a peak is a maximum that stands out by 3% of the highest. An initial-state shift is the depth of r²SCAN's 1s level with no hole, less the mean in the perfect cell. For that, the levels of the half of the atoms that lie furthest from the defect are aligned with the perfect cell's. The O is the hydroxyl's, or at a vacancy the one within 4 Å whose level the vacancy changes most, up or down. It's compared with the O at the same site of the perfect film. A film's spectrum would be the mean over all its O. The initial-state shifts aren't corrected for the charged defect's periodic images or background. In, Ga and Zn count as bonded to O within 2.65, 2.35 and 2.5 Å, and to H within 2.45, 2.2 and 2.25, and H to O within 1.3.", "film's_making": "The film is modelled by 7 cubic, periodic and stoichiometric cells of 161 atoms, with no surface and no hydrogen of their own. A learned potential cooled each from a melt, at 10 K/ps from 1,900 to 700 K, at no pressure. 1 more of this film's cells was dropped for beginning to crystallise. r²SCAN relaxed the cells to zero pressure, though a cube keeps a shear stress of about 1 GPa, and aged them: it put a vacancy (neutral, and +2) or a proton at each O, or a hydride beside each metal atom, relaxed, undid that and relaxed again, and kept any form that was over 0.04 eV lower with no O–O or metal–metal bond. A wider search can still find lower ones. A sputtered or ALD film isn't made so, and its structure may differ.", "known_errors": "At three sites in r²SCAN with a whole hole, a 3×3×3 mesh in place of the four k-points changed the cross-section by 1% on average, and moved the edge and peaks by at most 0.1 eV, though a faint peak can come or go. No larger cell was tried, and no second code has repeated a spectrum.", "lab_check": "Six measured peaks of crystalline β-Ga₂O₃, In₂O₃ and Mg(OH)₂ were compared with our nearest ones. On the scale that we had fixed beforehand, from the highest peaks of ZnO and MgO, r²SCAN's with a whole hole were 1.0 eV off on average, or 30% of the peaks' spacing, which misses our bar of 15%. That matched different peaks of MgO, so after seeing the spectra we set the scale here on ZnO alone. On it the miss is 0.5 eV (15%) with a whole hole in either functional, which is no fresh test. Half a hole does as well on the oxides, but gives no separate first peak in the hydroxide. The heights weren't checked, and we found no measured spectrum of a film like these or of a defect.", "series": "O K edges: oxygen vacancies in amorphous In–Ga–Zn oxide (In:Ga:Zn = 2:1:2)", "cell": {"name": "cell 7, site 71", "atoms_with_no_defect": "In28 Ga14 Zn28 O91", "side_Å": 12.69, "film's_density_g/cm³": 6.03}, "charge": "+2", "metals_about_the_vacant_site_in_the_perfect_film": "In2Ga", "atoms_within_4_Å_of_the_defect_or_described_below,_by_their_numbers_in_this_cell,_xyz_in_Å": "the vacant site: 0.00 0.00 0.00; O 86: -1.55 0.65 -0.85; Ga 37: -1.86 -0.80 0.21; In 6: 1.30 -1.11 1.43; O 96: -0.60 -1.85 1.11; In 26: -0.48 2.42 -0.35; O 87: -2.52 -0.03 1.81; O 103: 0.74 2.66 1.45; O 152: 1.86 -2.49 -0.37; O 132: 1.43 2.53 -1.26; O 134: -0.47 -2.37 -2.14; Ga 38: 1.31 -2.11 -2.10; O 80: 2.56 -0.61 -2.05; O 76: 3.14 -0.42 1.05; O 143: 0.03 0.23 -3.40; O 149: 0.53 -0.42 3.35; Zn 49: 2.43 1.26 -2.36; O 110: -2.87 -2.15 -0.55; In 25: -1.46 -1.36 3.18; O 109: -2.36 3.02 0.37", "about_this_form": ["The film doesn't go back once this defect is undone, so its changes include a lasting rearrangement."], "O": "atom 96", "is": "the most changed O within 4 Å", "neighbours_(and_how_many_O_each_metal_has)": "Ga at 1.88 Å (4 O), In at 2.06 Å (5 O), In at 2.30 Å (6 O)", "from_the_defect_Å": 2.24, "in_the_perfect_film": "Ga at 2.04 Å (5 O), In at 2.21 Å (6 O), In at 2.27 Å (6 O), In at 2.29 Å (6 O)", "moved_from_there_Å": 0.49, "initial-state_shift_in_r²SCAN_eV": 0.44, "of_which_the_change_from_the_perfect_film_eV": 0.75, "absorption_in_the_perfect_film": {"cross-section_in_Mb_at_every_0.5_eV_from_528_eV": {"r²SCAN, whole hole": "0.00 0.00 0.00 0.00 0.01 0.04 0.10 0.24 0.46 0.72 0.88 0.97 0.99 0.90 0.73 0.57 0.51 0.59 0.69 0.72 0.74 0.78 0.75 0.69 0.66 0.62 0.53 0.44 0.39 0.36 0.35 0.35 0.36 0.36 0.34 0.32 0.31 0.32 0.29 0.28 0.29", "r²SCAN, half a hole": "0.00 0.00 0.00 0.01 0.04 0.08 0.16 0.29 0.50 0.72 0.92 1.01 1.00 1.00 0.85 0.64 0.62 0.71 0.80 0.84 0.92 0.97 0.92 0.86 0.84 0.77 0.67 0.59 0.53 0.48 0.46 0.44 0.43 0.42 0.39 0.39 0.38 0.34 0.32 0.32 0.32", "LAK, whole hole": "0.00 0.00 0.00 0.00 0.01 0.04 0.11 0.24 0.46 0.70 0.85 0.93 0.96 0.89 0.74 0.57 0.49 0.56 0.66 0.70 0.72 0.75 0.72 0.65 0.62 0.60 0.51 0.43 0.38 0.36 0.35 0.36 0.36 0.36 0.34 0.31 0.31 0.31 0.29 0.27 0.29"}, "peaks_in_eV_(and_Mb)": {"r²SCAN, whole hole": "533.8 (0.99), 538.5 (0.78)", "r²SCAN, half a hole": "534.3 (1.01), 538.5 (0.97)", "LAK, whole hole": "533.9 (0.96), 538.6 (0.75)"}, "edge_eV": {"r²SCAN, whole hole": 531.54, "r²SCAN, half a hole": 531.36, "LAK, whole hole": 531.53}, "mean_energy_eV": {"r²SCAN, whole hole": 538.24, "r²SCAN, half a hole": 538.4, "LAK, whole hole": 538.25}}, "absorption_with_the_defect": {"cross-section_in_Mb_at_every_0.5_eV_from_528_eV": {"r²SCAN, whole hole": "0.00 0.00 0.00 0.00 0.01 0.10 0.25 0.40 0.57 0.68 0.73 0.71 0.70 0.81 0.79 0.59 0.54 0.62 0.70 0.76 0.74 0.68 0.62 0.57 0.53 0.48 0.51 0.52 0.48 0.48 0.47 0.44 0.41 0.37 0.35 0.33 0.32 0.34 0.36 0.33 0.28", "r²SCAN, half a hole": "0.00 0.00 0.00 0.00 0.03 0.12 0.29 0.53 0.74 0.81 0.72 0.64 0.69 0.83 0.82 0.71 0.70 0.77 0.84 0.84 0.84 0.83 0.77 0.70 0.61 0.63 0.66 0.62 0.64 0.64 0.59 0.52 0.48 0.45 0.42 0.39 0.39 0.42 0.39 0.33 0.31", "LAK, whole hole": "0.00 0.00 0.00 0.00 0.03 0.16 0.30 0.41 0.54 0.62 0.68 0.67 0.68 0.79 0.77 0.59 0.54 0.61 0.67 0.71 0.71 0.65 0.59 0.55 0.52 0.48 0.51 0.52 0.47 0.48 0.46 0.43 0.40 0.36 0.34 0.33 0.32 0.33 0.35 0.32 0.28"}, "peaks_in_eV_(and_Mb)": {"r²SCAN, whole hole": "533.0 (0.73), 534.7 (0.83), 537.7 (0.76), 541.3 (0.53), 547.0 (0.36)", "r²SCAN, half a hole": "532.4 (0.81), 534.7 (0.85), 537.3 (0.85), 540.8 (0.66), 542.2 (0.65), 546.5 (0.42)", "LAK, whole hole": "534.7 (0.81), 537.7 (0.72), 541.3 (0.53), 547.0 (0.35)"}, "edge_eV": {"r²SCAN, whole hole": 530.99, "r²SCAN, half a hole": 530.9, "LAK, whole hole": 530.8}, "mean_energy_eV": {"r²SCAN, whole hole": 538.41, "r²SCAN, half a hole": 538.52, "LAK, whole hole": 538.4}}, "change_from_the_perfect_film_eV": {"edge": {"r²SCAN, whole hole": -0.55, "r²SCAN, half a hole": -0.47, "LAK, whole hole": -0.73}, "mean energy": {"r²SCAN, whole hole": 0.17, "r²SCAN, half a hole": 0.12, "LAK, whole hole": 0.14}}, "run_times": ["r²SCAN ground state, with core levels and field gradients, in VASP, 2 runs (160 to 161 atoms): 686 to 808 s each on 16 vCPUs (AMD EPYC).", "r²SCAN single point with a core hole, and its absorption at that density, in VASP, 2 runs (160 to 161 atoms): 2,083 to 2,480 s each on 16 vCPUs (AMD EPYC, Intel Xeon).", "r²SCAN single point with half a core hole, and its absorption at that density, in VASP, 2 runs (160 to 161 atoms): 2,679 to 2,722 s each on 16 vCPUs (AMD EPYC).", "LAK single point with a core hole, and its absorption at that density, in VASP, 2 runs (160 to 161 atoms): 2,187 to 2,820 s each on 16 vCPUs (AMD EPYC, Intel Xeon).", "LAK ground state, with core levels and field gradients, in VASP, 2 runs (160 to 161 atoms): 616 to 927 s each on 16 vCPUs (AMD EPYC, Intel Xeon)."]}